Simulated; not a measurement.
{"formula": "MgH2F6", "space_group": "C2/c", "property": "relaxed structure and formation energy", "method": {"name": "r²SCAN", "program": "dft", "known_error": "On oxides and halides in our tests, it missed measured formation enthalpies by 0.07 eV per atom and volumes by 1% on average. Its competing phases and elements may have used any of our builds. Put on one zero, their energies agreed within 0.13 meV per atom in nine of ten, but about one magnetic run in fifty ended in another state."}, "notes": ["A learned potential took the relaxation's first steps, and DFT finished it. No distortion of lower symmetry was looked for, except any that an order of spins or orbitals brings, so the crystal may be unstable against one.", "The hull is built from a list of measured and predicted phases of these elements, in the same method. Most of those were relaxed by a learned potential and then loosely by DFT, which in a few left the potential's cell as it was.", "The formation energy leaves out zero-point energy, which matters with so much hydrogen.", "A label such as F1 counts that element's sites, in the structure's order.", "The formation energy is relative to hcp Mg, H₂ molecules and F₂ molecules.", "Our list of phases has no other structure of this formula, so none was compared.", "The gap of a halide in r²SCAN is typically 25 to 35% too narrow, by our tests."], "values": {"formation_energy_eV_per_atom": -2.005, "energy_above_hull_meV_per_atom": 16, "cohesive_energy_eV_per_atom": 3.3, "band_gap_eV": 4.53, "gap_is_direct": false, "least_direct_gap_eV": 4.55, "density_g_per_cm3": 2.46, "volume_Å3_per_atom": 10.52, "magnetic_order": "none", "dimensions_of_bonding": 3, "is_polar": false, "nearest_neighbours_Å": {"H–F": 1.02, "F–F": 1.4, "Mg–F": 1.98}, "neighbours": {"Mg": "6 F (2 at 1.98, 2 at 2.00 and 2 at 2.01 Å) [MgF₆ octahedron, angles 77 to 104°]", "H": "2 F at 1.02 and 1.31 Å (178° apart)", "F1": "1 F at 1.40 Å", "F2": "1 H at 1.31 Å and 2 Mg at 2.00 and 2.01 Å (Mg–F–Mg 103°)", "F3": "1 H at 1.02 Å and 1 Mg at 1.98 Å"}, "shortest_distances_of_other_pairs_Å": {"Mg–Mg": 3.14}, "lowest_mixture_of_other_formulas": [{"formula": "HF", "space_group": "Cmc2_1", "share_of_atoms": 0.444, "formation_energy_eV_per_atom": -1.647, "structure_is_from": "our own calculations"}, {"formula": "MgF2", "space_group": "P4_2/mnm", "share_of_atoms": 0.333, "formation_energy_eV_per_atom": -3.835, "structure_is_from": "the Materials Project"}, {"formula": "F2", "space_group": "C2/c", "share_of_atoms": 0.222, "formation_energy_eV_per_atom": -0.048, "structure_is_from": "the Materials Project"}], "energy_above_that_mixture_meV_per_atom": 16}, "structure": {"cell": {"a": 8.209, "b": 8.605, "c": 5.611, "beta": 107.14}, "sites": [["Mg", "4e", 0, 0.0816, 0.25], ["H", "8f", 0.2389, 0.1864, 0.718], ["F", "8f", 0.0729, 0.4563, 0.5581], ["F", "8f", 0.1212, 0.0839, 0.616], ["F", "8f", 0.1727, 0.2304, 0.2064]], "relaxed_in": "r²SCAN", "before_relaxation": {"source": "a calculated one from the Alexandria database", "space_group": "C2/c", "cell": {"a": 8.145, "b": 8.752, "c": 5.832, "beta": 107.01}, "sites": [["Mg", "4e", 0, 0.0808, 0.25], ["H", "8f", 0.2307, 0.1875, 0.7078], ["F", "8f", 0.0703, 0.4524, 0.5637], ["F", "8f", 0.1188, 0.086, 0.612], ["F", "8f", 0.1814, 0.2251, 0.2167]]}}, "notes_on_the_results": {"notes": ["Through its 6 F, Mg shares edges with 2 Mg.", "The relaxed crystal is itself among the listed phases, one from Alexandria.", "No moments survive from a start with parallel spins.", "The band gap is indirect, from Γ to the zone-boundary point k = (0.5, 0.5, 0). The least direct gap lies at a point near k = (0.38, 0.02, 0.31). Here k is in the reciprocal axes of the conventional cell."]}, "run_times": {"relaxation_and_ground_state": ["The learned potential PET-MAD, first guess at the structure, which DFT may not use (18 atoms): 11 s on 4 vCPUs (Intel Xeon).", "r²SCAN single point (18 atoms, 48 k-points, spin-polarised): 13 s on 4 vCPUs (Intel Xeon).", "r²SCAN relaxation, 2 runs (18 atoms): 8 s (48 k-points, 9 steps) and 10 s (245 k-points, 2 steps) on 16 vCPUs (Intel Xeon).", "r²SCAN single point with band energies, 2 runs (18 atoms, 48 k-points): 4 s (bands at 67 k-points) and 7 s (bands at 105 k-points) on 16 vCPUs.", "Together these used 9.3 vCPU-minutes."]}}